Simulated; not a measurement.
{"formula": "TaZn3", "space_group": "Pm-3m", "property": "orbital make-up of the electronic states", "method": {"name": "r²SCAN, with Löwdin's projections of the states", "program": "our DFT code", "known_error": "In our tests on 61 crystals, our DFT code and VASP agreed within 0.05 eV on a centre and 1 point on a share nine times in ten, but another choice of orbitals often changes a share by 10 to 60% of itself, and typically moves a centre by 0.1 eV, or by 0.3 for an early metal's d and 0.7 for a metal's p."}, "notes": ["Our DFT code projects the states on free atoms' orbitals, made orthogonal by Löwdin's method, and our own script averages over energy, so counts and shares are approximate.", "A shell's centre is the mean energy of the middle 80% of its filled states, over all its element's atoms, and its marks are the means around their 10% and 90% points. Its count includes its share of the bonds, so a formally empty shell has one too.", "In our tests against measurement (in arXiv:1505.05245 and arXiv:2007.11150), r²SCAN put the d states of Zn and Cd 1.6 to 3.2 eV too high.", "Energies are from the Fermi level, and states are counted down to −17 eV. A shell may have gaps between its marks, so its centre is a mean and needn't be a level. Weight in a distant band can pull a mark far out, and the centre too.", "Densities of states are of both spins, and are converged to about 5%, except beside narrow peaks and in dips. Those at the Fermi level are averaged over about 0.1 eV, so beside a steep edge they take in its tail.", "The rest of the states lies in shells that aren't named, such as most elements' outer s, or in no orbital, as between the atoms. Most metals' empty p shells aren't projected on, so their neighbours' counts and shares take in part of that weight.", "These states are calculated without spin–orbit coupling, which would split Ta 5d."], "structure": {"cell": {"a": 3.887}, "sites": [["Ta", "1a", 0, 0, 0], ["Zn", "3c", 0, 0.5, 0.5]], "relaxed_in": "r²SCAN", "starting_structure": "a calculated one from the Materials Project"}, "values": {"filled_shells": {"Ta 5d": {"electrons_per_atom": 5.1, "centre_eV": -1.85, "lower_mark_eV": -6.1, "upper_mark_eV": -0.4}, "Zn 3d": {"electrons_per_atom": 9.9, "centre_eV": -7.23, "lower_mark_eV": -7.8, "upper_mark_eV": -6.7}}, "states_at_the_fermi_level_per_eV_per_atom": 0.29, "mean_states_per_eV_per_atom_in_ranges_from_the_fermi_level": {"−1.5 to 0 eV": 0.64, "−0.3 to 0 eV": 0.34, "0 to 0.3 eV": 0.25, "0 to 1.5 eV": 0.2}, "shares_at_the_fermi_level_percent": {"Ta 5d": 74, "Zn 3d": 3, "the rest": 23}, "states_at_the_fermi_level_per_eV_per_atom_of_its_element": {"Ta 5d": 0.85, "Zn 3d": 0.012}}, "ground_state": {"method": "r²SCAN", "program": "our DFT code", "energy_above_hull_meV_per_atom": 14, "magnetic_order": "none"}, "notes_on_the_results": {"notes": ["Within 1.5 eV of the Fermi level the density of states, per eV and atom and averaged over about 0.1 eV, is highest (0.90) at −1.15 eV. It stays above half of that from −1.73 to −0.38 eV, which reaches beyond those 1.5 eV. Within 1.5 eV of the Fermi level it is lowest (0.13) at +1.40 eV."]}, "run_times": {"this_property": ["Our DFT code, r²SCAN single point with density of states (4 atoms, 9×9×9 k-mesh, 17×17×17 k-mesh for the density of states): 9 s on 4 vCPUs (AMD EPYC)."]}}